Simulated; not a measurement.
{"formula": "ZnMnSi2O6", "space_group": "C2/c", "property": "electronic permittivity and Born charges", "method": {"name": "HSE06 perturbation theory, with the ions held, on the structure from r²SCAN+U (U = 1.7 eV on Mn), in its magnetic order", "program": "dft", "known_error": "In our tests of HSE06 on 15 magnetic insulators, beside four in which it gave no value or didn't finish, the electronic permittivity was typically 6% from the measured one, and no crystal's mean error was much over 10%, except in two compounds of Eu, whose values were 20 and 51% too high."}, "notes": ["The indices and the reflectance, at normal incidence, hold well below the gap and above the vibrations, and the polarisability is by Clausius and Mossotti's relation. A single permittivity is a mean over directions, and the single index and the reflectance follow from the mean electronic permittivity. The principal indices are listed lowest first, and the birefringence is their spread.", "Tensors have x along a and y in the plane of a and b, and a Born tensor is that of the atom at its site's listed position, with a row for each direction of the field. An element's sites are numbered in the structure's order.", "The structure's stability wasn't tested in HSE06.", "The remaining notes are on the crystal's structure and ground state.", "In our tests on oxides of divalent Mn or Ni, the gap in r²SCAN with a U was mostly too narrow, by up to 1.8 eV.", "r²SCAN+U can choose the wrong magnetic order, or give one to a crystal that really has none."], "values": {"electronic_permittivity": 2.92, "refractive_index": 1.71, "principal_refractive_indices": [1.692, 1.699, 1.737], "birefringence": 0.044, "reflectance_below_the_gap": 0.069, "electronic_polarisability_Å3_per_formula_unit": 10.8, "electronic_permittivity_tensor": [[2.87, 0, 0.02], [0, 2.89, 0], [0.02, 0, 3.01]], "born_charges_e": [{"site": "Zn", "mean": 2.07, "tensor": [[1.93, 0, 0.09], [0, 2.0, 0], [0.08, 0, 2.28]]}, {"site": "Mn", "mean": 2.37, "tensor": [[2.15, 0, -0.11], [0, 2.46, 0], [-0.13, 0, 2.49]]}, {"site": "Si", "mean": 3.36, "tensor": [[3.43, 0.37, 0.06], [-0.02, 3.15, 0.24], [0.08, 0.23, 3.51]]}, {"site": "O1", "mean": -1.81, "tensor": [[-1.57, -0.61, -0.12], [-0.56, -2.1, -0.35], [-0.13, -0.27, -1.76]]}, {"site": "O2", "mean": -1.91, "tensor": [[-2.31, 0.05, -0.29], [0.12, -1.6, 0.01], [-0.28, -0.01, -1.83]]}, {"site": "O3", "mean": -1.86, "tensor": [[-1.59, 0.26, 0.36], [0.26, -1.68, -0.71], [0.36, -0.75, -2.31]]}]}, "structure": {"cell": {"a": 9.823, "b": 9.398, "c": 5.355, "beta": 110.96}, "sites": [["Zn", "4e", 0, 0.236, 0.25], ["Mn", "4e", 0, 0.8941, 0.25], ["Si", "8f", 0.1958, 0.4172, 0.7186], ["O", "8f", 0.1177, 0.266, 0.6167], ["O", "8f", 0.1265, 0.0867, 0.1627], ["O", "8f", 0.1451, 0.4756, 0.9599]], "relaxed_in": "r²SCAN+U (U = 1.7 eV on Mn)", "starting_structure": "a calculated one from the Materials Project"}, "ground_state": {"method": "r²SCAN+U", "program": "dft", "energy_above_hull_meV_per_atom": 11, "magnetic_order": "antiferromagnetic"}, "run_times": {"this_property": ["HSE06 single point (40 atoms, 12 k-points, spin-polarised): 41 s on 16 vCPUs (AMD EPYC).", "HSE06 DFPT permittivity and Born charges with their ground state (40 atoms, 12 k-points, further k-points of its own for the field's response, spin-polarised): 7.4 min on 32 vCPUs (AMD EPYC).", "Together these used 4.1 vCPU-hours."]}}